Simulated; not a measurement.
{"formula": "Sr2ZnSbP", "space_group": "P2_1/m", "property": "point defect", "of": {"defect": "P on Sb's site"}, "method": {"name": "DD-RSH-CAM supercell at one k-point, with the atoms held where r²SCAN+rVV10 left them after a search in PBEsol, and corrected for its size", "program": "VASP 6.6.1, with our DFT code for the band gap and the permittivities, and pydefect 0.10.1 for the correction"}, "notes": ["Charges from +2 to −2 were calculated, in a supercell of 50 atoms whose images lie 11.1 Å apart. There, at one mean-value k-point, away from Γ, VASP relaxed 16 defect structures with PBEsol, and then, with r²SCAN+rVV10, the best at each charge that the defect held. A relaxation stops, often at its first step in the second functional, once it is predicted to gain under 4 meV more in the first or 8 meV in the second, and that gain is counted. One that runs out of steps may have up to 50 meV left. The size correction (after Kumagai and Oba) uses a static permittivity of 12.8 to 18.1 by axis.", "An electron that might trap itself beside it wasn't sought. Only the nearest neighbours are listed, so longer bonds may be left out.", "The remaining notes are on the crystal's structure and ground state.", "Without spin–orbit coupling, a narrow gap in r²SCAN+rVV10 of a compound of Sb, Te, Hg or Tl can be too wide as well as too narrow."], "structure": {"cell": {"a": 7.528, "b": 4.423, "c": 9.309, "beta": 106.76}, "sites": [["Sr", "2e", 0.1894, 0.25, 0.3951], ["Sr", "2e", 0.2263, 0.25, 0.9698], ["Zn", "2e", 0.5143, 0.25, 0.7379], ["Sb", "2e", 0.6901, 0.25, 0.3018], ["P", "2e", 0.8259, 0.25, 0.8234]], "relaxed_in": "r²SCAN+rVV10", "starting_structure": "a calculated one from the Alexandria database"}, "values": {"host_band_gap_eV": 1.13, "stable_charges": [0], "transition_levels": []}, "ground_state": {"method": "r²SCAN+rVV10", "program": "our DFT code", "energy_above_hull_meV_per_atom": 9, "magnetic_order": "none"}, "notes_on_the_results": {"notes": ["VASP then ran DD-RSH-CAM on one of the defect's structures and on the perfect cell, with the atoms held. Those are the states that were stable in r²SCAN or might become so, and the hybrid hasn't tested any other charge. The valence-band top is the perfect cell's highest level, moved by r²SCAN's step from its k-point to the true top, and the gap of 1.1 eV is DD-RSH-CAM's by our DFT code. These values leave out spin–orbit coupling, which narrows the ground state's gap by 0.03 eV. DD-RSH-CAM's share of exact exchange falls from 100% at short range to 11% at long range, which is the inverse of the crystal's electronic permittivity, and is half way between at 0.4 Å.", "The defect is neutral at every Fermi level, with no level found in the gap. No positive state was found to be stable in the gap. No negative state was found to be stable in the gap.", "Counting from the valence-band top, the study from r²SCAN+rVV10's energies, in HSE06's gap of 1.0 eV, has no level in the gap.", "At a charge of 0, it has 2 Zn at 2.38 Å and 5 Sr at 3.40 to 3.56 Å, where Sb had 2 Zn at 2.66 Å and 5 Sr at 3.49 to 3.61 Å."], "on_the_method": {"known_error": "This sort of defect wasn't checked systematically, but donors' levels deeper than 0.1 eV were 0.4 eV from measured ones on average, and anion vacancies' 0.2 eV."}}, "run_times": {"this_property": ["Our DFT code, r²SCAN DFPT permittivity and Born charges with their ground state (10 atoms, 72 k-points, 216-point k-mesh for the density and further k-points of its own for the field's response): 2.0 min on 16 vCPUs (AMD EPYC).", "Our DFT code, RPA@r²SCAN dielectric matrix at one q-point with its ground state (10 atoms, 2 k-points, 1,238 empty bands, 150 eV screening cutoff): 34 s on 16 vCPUs (Intel Xeon).", "Our DFT code, DD-RSH-CAM single point (10 atoms, 48 k-points): 72 s on 16 vCPUs (Intel Xeon).", "Our DFT code, DD-RSH-CAM's screened stand-in single point with band energies (10 atoms, 48 k-points, bands at 1 k-point): 85 s on 16 vCPUs (Intel Xeon).", "Our DFT code, r²SCAN single point, 2 runs (10 atoms): 16 s (36 k-points) and 20 s (140 k-points) on 4 vCPUs (AMD EPYC).", "Our DFT code, r²SCAN single point with band energies (10 atoms, 72 k-points, bands at 134 k-points): 14 s on 16 vCPUs (AMD EPYC).", "Our DFT code, r²SCAN single point with band energies, 2 runs (10 atoms, 72 k-points): 12 s (bands at 16 k-points) and 14 s (bands at 15 k-points) on 4 vCPUs (AMD EPYC).", "Our DFT code, HSE06 single point with band energies (10 atoms, 48 k-points, bands at 1 k-point): 1.7 min on 16 vCPUs (Intel Xeon).", "Our DFT code, r²SCAN single point with band energies (10 atoms, 72 k-points, bands at 4 k-points): 16 s on 4 vCPUs (Intel Xeon).", "Our DFT code, r²SCAN DFPT Γ-point phonons, permittivity and Born charges with their ground state (10 atoms, 72 k-points, 216-point k-mesh for the density and further k-points of its own for the field's response): 2.6 min on 16 vCPUs (Intel Xeon).", "pydefect, finite-size charge corrections, 13 runs: 1 to 3 s each on 4 vCPUs (AMD EPYC), summing to 24 s.", "Its runs, timed or not, include those on the perfect crystal, and the semilocal search for the defect's structures."]}}